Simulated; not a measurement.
{"material": "amorphous SiO₂/largely crystalline HfO₂ with an oxide layer of 50% La and 50% Ta", "family": "dipole layers between amorphous silica and largely crystalline hafnia", "design": {"dopant": "La", "codopant": "Ta", "share": 50}, "added_cations_1e14_per_cm2": {"La": 3.63, "Ta": 3.63}, "method": "Learned potentials made this structure. NEP89 quenched the two films, and PET-MAD relaxed them, and then, with every mass set to 25 u, melted the middle of the stack at 5000 K, held it at 3200 K for 4.5 ps, cooled it to 1400 K in 9 ps and then to 100 K, and relaxed it. r²SCAN at 500 eV (PAW, Γ point, dipole correction) then relaxed it for up to 12 steps, towards 0.12 eV/Å. Atoms tagged 0 stayed where the potentials put them, and those tagged 2 moved as one body. The undoped stacks' and crystalline oxides' values were calculated beforehand in the DFT code, with the same PAW files. A threshold shift is the vacuum step of a blank, which is the same stack with a layer of HfO₂, less this stack's.", "check_against_measurements": "This method missed its check: for six elements, differences between mean shifts were 0.32 V off, where 0.25 was allowed and predicting no change gives 0.44. That supports a large change's direction, and not its size. The other quantities are unchecked.", "limits": "There is no silicon channel, gate metal or fixed charge, and the layer was put at the interface by hand. The potentials have no explicit long-range electrostatics. PET-MAD's energies favour large dipoles more than r²SCAN's do, so it probably exaggerates differences between layers. The slab's free faces can set its gap. The melt's height is fixed by an assumed volume for each oxide, which the added thickness mostly repeats.", "note": "This is one small glass. Its step scatters from glass to glass by 0.6 to 1.2 V, depending on the layer, so only the mean of many is a prediction. A state's shares are as the DFT code divides it among the atoms, and another division would give other shares.", "zero_of_the_shifts": "The blank only adds HfO₂ to HfO₂, which should shift nothing, yet its vacuum step lies 0.26 ± 0.05 V from that of the stack with no layer, for an unknown cause. So the zero of these shifts is unsure by about that much, and those from the blank were mostly more negative than the measured ones.", "threshold_shift_of_all_cells_V": {"mean": -0.384, "standard_error": 0.066, "cells": 128, "mean_from_the_stack_with_no_layer": -0.119}, "r2SCAN": {"vacuum_step_hafnia_less_silica_eV": -0.306, "slab_gap_eV": 4.017, "highest_filled_state_shares": {"O": 0.94, "Si": 0.0, "Hf": 0.05, "La": 0.0, "Ta": 0.01}, "lowest_empty_state_shares": {"O": 0.35, "Si": 0.01, "Hf": 0.08, "La": 0.09, "Ta": 0.47}, "threshold_shift_V": -1.077, "largest_force_left_eV_per_angstrom": 0.074, "dopants": {"La": {"effective_coordination_number": 4.95, "oxygen_bond_angstrom": 2.406, "share_of_its_oxygens_on_Si": 0.33, "share_of_its_oxygens_on_Hf": 0.39}, "Ta": {"effective_coordination_number": 4.79, "oxygen_bond_angstrom": 1.932, "share_of_its_oxygens_on_Si": 0.16, "share_of_its_oxygens_on_Hf": 0.53}}, "Si_O_Si_bridges": 45, "oxygens_on_one_Si": 6, "O_O_bonds": 0}, "structure_from_the_learned_potentials": {"cell_angstrom": [10.5, 10.5, 30.0], "elements": "O O O O O O O O Si O Si O O O Si O Si O O Si O Si O O Si Si Si O O O Si O O O Si O Si O O O Si O O O O O O O O Si Si Si Si O Si O O O O Si O O Si O Si O Si O O O Si Si Hf O O Hf Hf O O O O Hf O O O O O Hf O Hf O O O O Hf O O Hf O Hf O Hf O O O O O O Hf O O O O Hf Hf Hf O Hf O O Hf O O O Hf O Hf O O O Hf Hf O O Hf O Hf O O O Hf O Hf O La O Ta O O Ta La O La O O O Ta O O Ta O O O O O La O O", "tags": "001010101101101100101000000111100101010101101000101000101111001110101011212122221212212111121121211212122211222212112122112122122122112111121211111111111111111111111111", "positions_angstrom": [[5.346, 7.885, 5.705], [6.791, 5.822, 6.106], [6.848, 2.131, 10.321], [0.037, 2.566, 6.921], [6.531, 6.414, 12.377], [3.437, 4.273, 8.34], [9.189, 5.938, 12.044], [1.665, 0.792, 5.953], [3.675, 9.41, 12.793], [5.342, 2.391, 12.558], [1.586, 2.216, 6.715], [7.437, 5.024, 10.279], [7.976, 8.795, 15.071], [2.336, 8.826, 7.451], [7.701, 1.07, 9.651], [1.62, 3.198, 10.124], [7.77, 0.373, 6.554], [4.191, 5.452, 6.081], [7.443, 4.047, 12.746], [1.474, 7.513, 7.928], [9.663, 7.538, 17.223], [8.383, 5.905, 6.375], [7.542, 0.557, 8.149], [5.347, 9.317, 7.901], [9.937, 8.491, 6.165], [5.214, 8.133, 9.016], [2.143, 9.734, 6.09], [0.423, 4.074, 12.18], [4.016, 6.471, 11.315], [3.838, 8.399, 9.842], [9.288, 0.697, 12.079], [5.153, 6.782, 8.101], [8.458, 3.424, 8.24], [2.632, 2.444, 12.39], [2.932, 2.97, 9.155], [3.993, 0.255, 11.926], [5.375, 6.476, 6.504], [0.511, 3.688, 14.954], [8.534, 5.994, 8.0], [2.515, 8.538, 12.027], [9.028, 3.075, 6.742], [0.17, 1.526, 11.828], [10.01, 4.953, 9.799], [8.937, 9.77, 6.255], [1.336, 6.322, 11.607], [9.098, 7.178, 5.628], [3.725, 9.862, 5.649], [1.899, 6.135, 7.148], [8.79, 0.267, 10.545], [8.52, 4.809, 9.111], [5.407, 7.312, 11.582], [2.922, 4.879, 6.909], [5.168, 9.394, 6.273], [10.449, 7.977, 7.619], [9.528, 9.123, 14.525], [0.84, 8.941, 5.386], [6.239, 7.885, 10.267], [1.445, 1.596, 16.383], [8.092, 1.55, 12.756], [1.22, 2.758, 11.639], [6.382, 10.398, 5.84], [2.355, 1.893, 8.101], [2.718, 7.454, 10.777], [4.031, 2.332, 10.176], [6.872, 2.576, 13.058], [8.192, 1.866, 6.046], [4.044, 1.857, 11.744], [2.261, 3.598, 6.117], [1.69, 7.265, 9.492], [8.988, 4.465, 5.89], [0.053, 5.401, 11.25], [7.663, 5.356, 11.862], [3.923, 2.483, 24.189], [1.537, 9.574, 18.828], [2.634, 4.236, 24.559], [5.328, 7.995, 18.666], [1.257, 4.235, 23.089], [0.135, 9.485, 22.792], [7.915, 5.978, 22.598], [7.909, 9.48, 22.598], [4.022, 0.801, 20.75], [3.919, 9.483, 24.19], [4.084, 4.349, 20.669], [5.388, 5.984, 22.791], [5.074, 7.733, 24.61], [6.789, 4.287, 20.933], [2.661, 9.483, 22.606], [5.586, 4.246, 19.215], [7.336, 5.564, 18.747], [0.302, 4.022, 19.061], [6.838, 2.452, 19.011], [7.879, 7.732, 24.55], [6.854, 7.675, 20.815], [4.324, 2.573, 18.944], [1.256, 7.736, 23.091], [2.799, 5.053, 15.063], [2.628, 0.733, 24.561], [2.904, 9.531, 20.489], [1.531, 7.841, 20.949], [3.925, 5.983, 24.187], [9.276, 0.663, 20.759], [6.508, 4.234, 23.084], [9.622, 2.252, 18.719], [10.32, 7.736, 24.614], [5.075, 4.234, 24.611], [2.631, 7.736, 24.562], [1.673, 4.208, 17.517], [1.54, 4.331, 20.77], [9.168, 9.483, 24.182], [2.665, 5.987, 22.605], [0.137, 2.485, 22.793], [5.384, 9.485, 22.794], [6.733, 0.699, 20.954], [9.17, 2.484, 24.182], [5.472, 0.857, 19.275], [0.294, 0.682, 19.425], [5.071, 0.734, 24.613], [2.985, 2.62, 20.519], [7.878, 0.736, 24.547], [10.318, 0.734, 24.611], [0.371, 7.734, 19.135], [4.106, 7.894, 20.498], [7.881, 4.236, 24.56], [9.355, 7.82, 20.566], [6.501, 0.735, 23.081], [7.912, 2.492, 22.599], [8.057, 9.407, 20.504], [0.14, 5.986, 22.798], [10.322, 4.232, 24.613], [1.471, 0.575, 21.032], [1.254, 0.735, 23.089], [9.169, 5.982, 24.184], [1.548, 2.269, 19.189], [7.088, 7.781, 17.331], [6.504, 7.735, 23.081], [9.872, 5.909, 19.134], [3.045, 6.142, 20.385], [4.564, 8.149, 16.79], [9.441, 9.637, 18.69], [2.663, 2.481, 22.607], [8.299, 5.94, 20.543], [5.385, 2.485, 22.793], [8.18, 2.414, 20.474], [9.315, 4.063, 20.621], [5.999, 7.364, 15.202], [10.448, 7.846, 14.351], [8.525, 5.958, 17.251], [9.465, 4.339, 17.164], [3.827, 2.488, 15.394], [2.11, 3.469, 15.908], [9.599, 2.076, 16.174], [6.815, 9.653, 18.864], [3.077, 10.188, 16.583], [6.78, 2.462, 14.705], [5.691, 3.988, 17.057], [9.94, 10.016, 15.855], [8.313, 9.371, 17.094], [7.822, 0.604, 16.804], [9.547, 9.991, 13.112], [5.498, 2.444, 16.131], [5.068, 8.453, 12.716], [3.424, 9.654, 14.35], [5.199, 0.863, 17.072], [4.694, 6.064, 18.904], [1.906, 6.532, 18.823], [1.029, 5.938, 14.078], [7.675, 5.83, 15.626], [4.178, 9.74, 18.797]]}, "structure_after_r2SCAN": {"cell_angstrom": [10.5, 10.5, 30.0], "elements": "O O O O O O O O Si O Si O O O Si O Si O O Si O Si O O Si Si Si O O O Si O O O Si O Si O O O Si O O O O O O O O Si Si Si Si O Si O O O O Si O O Si O Si O Si O O O Si Si Hf O O Hf Hf O O O O Hf O O O O O Hf O Hf O O O O Hf O O Hf O Hf O Hf O O O O O O Hf O O O O Hf Hf Hf O Hf O O Hf O O O Hf O Hf O O O Hf Hf O O Hf O Hf O O O Hf O Hf O La O Ta O O Ta La O La O O O Ta O O Ta O O O O O La O O", "tags": "001010101101101100101000000111100101010101101000101000101111001110101011212122221212212111121121211212122211222212112122112122122122112111121211111111111111111111111111", "positions_angstrom": [[5.346, 7.885, 5.705], [6.791, 5.822, 6.106], [6.852, 2.179, 10.289], [0.037, 2.566, 6.921], [6.545, 6.451, 12.358], [3.437, 4.273, 8.34], [9.212, 6.012, 11.992], [1.665, 0.792, 5.953], [3.673, 9.448, 12.727], [5.392, 2.402, 12.51], [1.586, 2.216, 6.715], [7.431, 5.078, 10.252], [8.029, 9.007, 14.954], [2.336, 8.826, 7.451], [7.707, 1.115, 9.627], [1.637, 3.241, 10.114], [7.77, 0.373, 6.554], [4.191, 5.452, 6.081], [7.519, 4.08, 12.66], [1.474, 7.513, 7.928], [9.732, 7.85, 17.045], [8.383, 5.905, 6.375], [7.542, 0.557, 8.149], [5.347, 9.317, 7.901], [9.937, 8.491, 6.165], [5.214, 8.133, 9.016], [2.143, 9.734, 6.09], [0.437, 4.122, 12.16], [4.028, 6.478, 11.302], [3.836, 8.39, 9.823], [9.337, 0.758, 12.003], [5.153, 6.782, 8.101], [8.458, 3.424, 8.24], [2.676, 2.499, 12.376], [2.932, 2.97, 9.155], [4.002, 0.283, 11.854], [5.375, 6.476, 6.504], [0.685, 3.812, 14.817], [8.534, 5.994, 8.0], [2.514, 8.558, 11.989], [9.028, 3.075, 6.742], [0.216, 1.588, 11.793], [10.015, 4.944, 9.785], [8.937, 9.77, 6.255], [1.369, 6.338, 11.554], [9.098, 7.178, 5.628], [3.725, 9.862, 5.649], [1.899, 6.135, 7.148], [8.845, 0.348, 10.47], [8.52, 4.809, 9.111], [5.411, 7.328, 11.564], [2.922, 4.879, 6.909], [5.168, 9.394, 6.273], [10.449, 7.977, 7.619], [9.591, 9.273, 14.432], [0.84, 8.941, 5.386], [6.248, 7.905, 10.251], [1.567, 1.79, 16.309], [8.136, 1.586, 12.697], [1.26, 2.818, 11.637], [6.382, 10.398, 5.84], [2.355, 1.893, 8.101], [2.714, 7.444, 10.771], [4.048, 2.348, 10.15], [6.923, 2.626, 12.989], [8.192, 1.866, 6.046], [4.073, 1.888, 11.721], [2.261, 3.598, 6.117], [1.693, 7.281, 9.479], [8.988, 4.465, 5.89], [0.066, 5.428, 11.225], [7.69, 5.421, 11.828], [3.99, 2.777, 23.962], [1.633, 9.856, 18.601], [2.701, 4.53, 24.332], [5.451, 8.226, 18.615], [1.324, 4.529, 22.862], [0.202, 9.78, 22.566], [7.982, 6.273, 22.372], [7.977, 9.774, 22.371], [4.081, 1.092, 20.561], [3.987, 9.777, 23.963], [4.17, 4.617, 20.471], [5.455, 6.278, 22.564], [5.141, 8.028, 24.383], [6.875, 4.551, 20.704], [2.728, 9.778, 22.38], [5.65, 4.526, 18.998], [7.42, 5.792, 18.537], [0.384, 4.332, 18.818], [6.909, 2.71, 18.748], [7.946, 8.026, 24.324], [6.892, 7.973, 20.5], [4.393, 2.838, 18.724], [1.324, 8.03, 22.864], [2.935, 5.199, 14.883], [2.696, 1.028, 24.334], [2.972, 9.794, 20.301], [1.583, 8.127, 20.726], [3.992, 6.277, 23.96], [9.363, 0.978, 20.528], [6.576, 4.529, 22.857], [9.698, 2.545, 18.462], [10.387, 8.03, 24.387], [5.143, 4.528, 24.385], [2.698, 8.03, 24.336], [1.858, 4.434, 17.345], [1.625, 4.67, 20.546], [9.235, 9.777, 23.955], [2.732, 6.281, 22.379], [0.205, 2.78, 22.566], [5.451, 9.78, 22.567], [6.82, 0.987, 20.734], [9.237, 2.779, 23.956], [5.53, 1.118, 19.102], [0.386, 0.981, 19.192], [5.138, 1.029, 24.387], [3.069, 2.911, 20.314], [7.945, 1.03, 24.32], [10.385, 1.029, 24.384], [0.43, 8.03, 18.942], [4.156, 8.128, 20.364], [7.948, 4.531, 24.333], [9.413, 8.114, 20.378], [6.568, 1.03, 22.855], [7.979, 2.787, 22.372], [8.166, 9.723, 20.282], [0.208, 6.281, 22.571], [10.39, 4.527, 24.386], [1.535, 0.836, 20.804], [1.322, 1.029, 22.862], [9.237, 6.277, 23.958], [1.59, 2.592, 19.042], [7.189, 8.01, 17.218], [6.571, 8.029, 22.854], [9.934, 6.216, 18.938], [3.085, 6.389, 20.165], [4.67, 8.366, 16.696], [9.528, 9.933, 18.491], [2.73, 2.776, 22.38], [8.375, 6.214, 20.323], [5.452, 2.78, 22.566], [8.251, 2.712, 20.231], [9.404, 4.341, 20.381], [6.019, 7.547, 15.113], [10.514, 7.992, 14.313], [8.621, 6.262, 17.067], [9.631, 4.671, 16.95], [4.021, 2.661, 15.286], [2.29, 3.613, 15.781], [9.694, 2.319, 15.991], [6.942, 9.967, 18.632], [3.156, 10.338, 16.486], [6.872, 2.598, 14.626], [5.755, 4.28, 16.865], [9.994, 10.269, 15.683], [8.333, 9.658, 16.944], [7.847, 0.895, 16.579], [9.604, 10.009, 12.956], [5.662, 2.625, 16.103], [5.069, 8.494, 12.664], [3.413, 9.709, 14.268], [5.232, 1.016, 16.968], [4.746, 6.325, 18.718], [1.945, 6.811, 18.588], [1.101, 6.083, 14.039], [7.773, 6.086, 15.443], [4.301, 9.951, 18.702]]}, "run_times": ["melt and quench of 2 cells with the learned potential PET-MAD, 64 runs (168 atoms): 2,310 to 6,753 s each on 4 vCPUs (AMD EPYC, Intel Xeon).", "r²SCAN relaxation, 128 runs (168 atoms): 128 to 709 s each on 16 vCPUs (AMD EPYC, Intel Xeon).", "HSE06 single point, 4 runs (168 atoms): 451 to 754 s each on 16 vCPUs (AMD EPYC)."]}